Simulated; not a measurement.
{"formula": "C22H30CoN12O8", "space_group": "P-1", "property": "refractive index and optical absorption", "method": {"name": "r²SCAN+rVV10 by independent particles, moved to HSE06's gap, without excitons, local fields, phonons or spin–orbit coupling", "program": "dft", "known_error": "We have no test on magnets, and in our tests on 54 other crystals with direct gaps over 1.2 eV, it missed the refractive index measured below the gap by 3% on average."}, "notes": ["The onsets share the error of HSE06's gap. In our tests on 44 magnetic insulators of 3d metals, HSE06 missed the measured gap, mostly an edge of absorption, by 0.7 eV on average, and was usually too wide.", "The remaining notes are on the crystal's structure and ground state.", "Without a U, the gap in r²SCAN+rVV10 of a compound with moments on an open d shell can be several times too narrow.", "r²SCAN+rVV10 can choose the wrong magnetic order, or give one to a crystal that really has none."], "caution": "Some of these results are doubtful; see the notes after them.", "structure": {"cell": {"a": 8.326, "b": 8.747, "c": 9.669, "alpha": 84.87, "beta": 86.27, "gamma": 67.52}, "sites": [["Co", "1a", 0, 0, 0], ["C", "2i", 0.0589, 0.3556, 0.6326], ["C", "2i", 0.1361, 0.6352, 0.9542], ["C", "2i", 0.1929, 0.1969, 0.4295], ["C", "2i", 0.2267, 0.4657, 0.9748], ["C", "2i", 0.2795, 0.6877, 0.1285], ["C", "2i", 0.3346, 0.7335, 0.4903], ["C", "2i", 0.3489, 0.4068, 0.0775], ["C", "2i", 0.3519, 0.127, 0.3513], ["C", "2i", 0.3576, 0.3138, 0.5689], ["C", "2i", 0.376, 0.52, 0.1556], ["C", "2i", 0.5004, 0.8476, 0.6186], ["O", "2i", 0.0294, 0.9933, 0.7798], ["O", "2i", 0.0545, 0.1829, 0.4094], ["O", "2i", 0.2107, 0.0694, 0.0091], ["O", "2i", 0.3548, 0.3947, 0.666], ["N", "2i", 0.1605, 0.7453, 0.0299], ["N", "2i", 0.2081, 0.2875, 0.5368], ["N", "2i", 0.3714, 0.9284, 0.7061], ["N", "2i", 0.3946, 0.0285, 0.2434], ["N", "2i", 0.4406, 1.0026, 0.7889], ["N", "2i", 0.4958, 0.7537, 0.5152], ["H", "2i", 0.0175, 0.0651, 0.2781], ["H", "2i", 0.0546, 0.6466, 0.415], ["H", "2i", 0.0427, 0.4813, 0.6523], ["H", "2i", 0.0396, 0.6861, 0.8751], ["H", "2i", 0.0801, 0.2791, 0.7304], ["H", "2i", 0.1521, 0.9639, 0.7464], ["H", "2i", 0.2041, 0.3822, 0.9098], ["H", "2i", 0.2397, 0.8485, 0.4443], ["H", "2i", 0.2745, 0.0424, 0.0964], ["H", "2i", 0.2992, 0.0552, 0.9323], ["H", "2i", 0.2982, 0.78, 0.1862], ["H", "2i", 0.2811, 0.6992, 0.5884], ["H", "2i", 0.3645, 0.6354, 0.4201], ["H", "2i", 0.4249, 0.2753, 0.0932], ["H", "2i", 0.4746, 0.4818, 0.233]], "relaxed_in": "r²SCAN+rVV10", "starting_structure": "a measured one from the Crystallography Open Database"}, "values": {"refractive_index_at_long_wavelengths": 1.66, "electronic_permittivity": 2.76, "refractive_index_at_589_nm": 1.68, "refractive_index_at_589_nm_by_polarisation": {"at 46° from b": 1.55, "nearly perpendicular to the bc plane": 1.72, "at 41° from c": 1.78}, "birefringence_at_long_wavelengths": 0.222, "birefringence_at_589_nm": 0.233, "abbe_number": 43, "onset_of_direct_absorption_at_1_per_μm_eV": 4.8, "onset_above_band_gap_eV": 0.63, "onset_of_direct_absorption_at_10_per_μm_eV": 6.03, "direct_absorption_at_589_nm_per_μm": 0, "efficiency_of_an_ideal_solar_cell_0.5_μm_thick_by_direct_absorption_percent": 0.0}, "ground_state": {"method": "r²SCAN+rVV10", "program": "dft", "energy_above_hull_meV_per_atom": 190, "magnetic_order": "ferromagnetic", "kind_of_order_is_decided_in_this_method": false}, "notes_on_the_results": {"notes": ["Every transition is moved up by 2.42 eV, which makes the least direct gap 4.16 eV, as in HSE06. That is also its band gap.", "The transition across r²SCAN+rVV10's least direct gap, at Γ, is forbidden or nearly so: its Kane energy 2|p|²/m is under 0.01 eV. The first transition at that point whose mean Kane energy is 1 eV or more lies 1.96 eV higher.", "Direct absorption that is under 1 per μm, but can still matter in a thick piece, begins at the least direct gap of 4.16 eV.", "Some polarisation reaches 1 per μm at 4.68 eV, and each has done so by 5.55 eV. But they don't all reach it at once until 6.35 eV.", "Up to 11 eV, the mean ε₂, smoothed by 0.1 eV, has 5 peaks, of which the lowest in energy and the most prominent are 0.31 at 4.9 eV, 1.7 at 6.4 eV, 4.5 at 7.7 eV and 2.1 at 8.7 eV.", "The shift exceeds the gap that it corrects, so the strength of the absorption near the edge is uncertain. Where that absorption is strong, the index is uncertain too, even at long wavelengths. In a magnet one shift for all transitions is crude, and those within an ion's own shell, which colour many such crystals, are missing.", "The remaining notes are on the crystal's structure and ground state.", "Its volume ends 8% smaller than in the measured structure from which it began. The calculation leaves out thermal and zero-point expansion.", "The magnetic order is undecided, since the lowest states are too close to rank with confidence. The spins lie 8.3 Å or more apart and hardly couple, so they would be paramagnetic at all but the lowest temperatures."]}, "run_times": {"this_property": ["HSE06 single point with band energies (73 atoms, 18 k-points, bands at 6 k-points, spin-polarised): 2.2 min on 32 vCPUs (Intel Xeon).", "r²SCAN+rVV10 single point with independent-particle optics (73 atoms, 64 k-points, 293 bands, k·p interpolation between the k-points, spin-polarised): 4.8 min on 16 vCPUs (Intel Xeon).", "r²SCAN+rVV10 single point with independent-particle optics (73 atoms, 64 k-points, 1 k-point for the optics, 97 empty bands, spin-polarised): 6.7 min on 16 vCPUs (Intel Xeon).", "Together these used 4.3 vCPU-hours."]}}